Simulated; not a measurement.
{"formula": "SiC", "space_group": "F-43m", "property": "point defect", "of": {"defect": "Sn on C's site"}, "method": {"name": "HSE06 supercell at one k-point, with the atoms relaxed from where r²SCAN left them after a search in PBEsol, and corrected for its size, with r²SCAN's changes of energy in a larger supercell of 144 atoms", "program": "VASP 6.6.1, with our DFT code for the band gap and the permittivities, and pydefect 0.10.1 for the correction", "known_error": "This sort of defect wasn't checked systematically, but donors' levels deeper than 0.1 eV were 0.3 eV from measured ones on average, and anion vacancies' 0.5 eV; those tests had no larger supercell and no relaxation in the hybrid. This method failed a later check on impurities of many sorts, though it would have passed without the cases in Ge. It missed 11 of 52 measured levels, and we allowed at most a fifth. With each missed one put at a band edge, it was off by 17% of the gap on average, and a guess of mid-gap by 24%. That leaves out 54 more, which it hadn't settled or hadn't been run for. Of the 33 in hosts other than Ge it missed 2, and was off by 9%, against that guess's 24%."}, "notes": ["Each charge's spin was chosen at a k-point that splits degenerate levels, and in PBEsol unless another came close there, so a higher one may be the true one. An electron that might trap itself beside it wasn't sought. Only the nearest neighbours are listed, so longer bonds may be left out.", "The remaining notes are on the crystal's structure and ground state.", "The gap in r²SCAN is typically 20 to 30% too narrow, by our tests."], "caution": "Some of these results are doubtful; see the notes after them.", "structure": {"cell": {"a": 4.356}, "sites": [["Si", "4a", 0, 0, 0], ["C", "4c", 0.25, 0.25, 0.25]], "relaxed_in": "r²SCAN", "starting_structure": "a measured one from the Crystallography Open Database"}, "values": {"host_band_gap_eV": 2.23, "stable_charges": [3, 2, 1, 0], "transition_levels": [{"charges": "+3/+2", "above_valence_band_eV": 0.18, "below_conduction_band_eV": 2.05}, {"charges": "+2/+1", "above_valence_band_eV": 0.51, "below_conduction_band_eV": 1.72}, {"charges": "+1/0", "above_valence_band_eV": 0.96, "below_conduction_band_eV": 1.27}], "capture_of_a_carrier": {"charge_before": 1, "captures": "electron", "zero_phonon_line_eV": 1.27, "relaxation_energy_eV": 0.43, "mean_phonon_energy_meV": 79, "huang_rhys_factor": 5.4, "classical_barrier_to_nonradiative_capture_eV": 0.42, "emission_peak_if_radiative_eV": 0.84, "emission_width_at_300_K_eV": 0.45}}, "ground_state": {"method": "r²SCAN", "program": "our DFT code", "energy_above_hull_meV_per_atom": 0, "magnetic_order": "none"}, "notes_on_the_results": {"notes": ["Charges from +4 to −2 were calculated, in a supercell of 72 atoms whose images lie 9.7 Å apart. There, at one mean-value k-point, away from Γ, VASP relaxed 22 defect structures with PBEsol, and then, with r²SCAN, the best at each charge that the defect held. A relaxation stops, often at its first step in the second functional, once it is predicted to gain under 4 meV more in the first or 8 meV in the second, and that gain is counted. One that runs out of steps may have up to 50 meV left. The size correction (after Kumagai and Oba) uses a static permittivity of 9.8.", "VASP then relaxed the perfect cell and six of the defect's structures in HSE06, on the same lattice. The perfect cell's atoms hardly moved. The valence-band top is the perfect cell's highest level, moved by r²SCAN's step from its k-point to the true top, and the gap of 2.2 eV is HSE06's by our DFT code.", "With r²SCAN, VASP also relaxed the states that are stable or nearly so in a larger supercell, of 144 atoms whose images lie 12.7 Å apart, and corrected them likewise. That changed their energies by −0.27 eV at +3, −0.11 eV at +2, −0.06 eV at +1 and −0.12 eV at 0. HSE06 wasn't run in that cell, and its energies at those charges are given the same changes. A still larger cell might move a level by up to as much again, either way.", "As the Fermi level rises through the gap, the defect's charge goes from +3 to +2, then +1, then 0. (+3/+2) lies 0.18 eV above the valence-band top and 2.05 eV below the conduction-band bottom. (+2/+1) lies 0.51 eV above the valence-band top and 1.72 eV below the conduction-band bottom. (+1/0) lies 0.96 eV above the valence-band top and 1.27 eV below the conduction-band bottom. No negative state was found to be stable in the gap.", "Counting from the valence-band top, the study from r²SCAN's energies, in the same gap, has (+3/+2) at 0.32 eV; (+2/+1) at 0.68 eV; (+1/0) at 1.12 eV.", "At a charge of 0, it has 4 Si at 2.28 Å, where C had 4 Si at 1.89 Å. At a charge of +1, with one unpaired electron and 39% of the atoms' spin on one Sn, it has 4 Si at 2.30 to 2.39 Å, where C had 4 Si at 1.89 Å. At a charge of +2, with two unpaired electrons and 40% of the atoms' spin on one Sn, it has 4 Si at 2.32 to 2.38 Å, where C had 4 Si at 1.89 Å. At a charge of +3, with three unpaired electrons and 40% of the atoms' spin on one Sn, it has 4 Si at 2.38 Å, where C had 4 Si at 1.89 Å.", "The defect's own relaxation in HSE06 gained 0.02 eV at +4, 0.01 eV at +3, 0.00 eV at +2, 0.01 eV at +1 and 0.00 eV at 0.", "At a charge of +1 the defect can capture an electron from the conduction-band bottom, which frees 1.27 eV. The atoms then move, by 1.0 amu^½ Å in mass-weighted distance, and give 0.43 eV to phonons, so the emission peaks at 0.84 eV. Of that relaxation, 0.10 eV is the correction for the cell's size, mostly for the ions' polarisation beyond it. The motion and its forces are only those within the cell. By the forces that set off that motion, the phonons' mean energy is 79 meV, and so the Huang–Rhys factor is 5.4. That makes the band 0.43 eV wide at half its height in the cold, and 0.45 eV at 300 K. The two states' parabolas cross 0.42 eV up, which is the classical barrier to capture without light. Any error in HSE06's gap passes into these energies. Stiff modes rule the phonons' mean energy, so the Huang–Rhys factor is a lower bound. In our one test, HSE06 put the emission of C in GaN 0.6 eV too low.", "That near the valence-band top, and at so high a charge, (+3/+2) may not lie in the gap at all, given the error of the correction for the cell's size.", "In r²SCAN another spin lay about as low at a charge of +3 and +2. The hybrid wasn't run with that spin, so such a charge may be more stable than it seems here.", "The functionals r²SCAN and HSE06 agree that this defect can turn positive (a donor level), and that it is stable at a charge of +3, +2, +1 and 0. A level counts here however deep it is, and needn't dope the crystal. Of the levels that can be compared, (+2/+1) differs most: r²SCAN and HSE06 put it 30% and 23% of the way up their gaps, and differ by 7% of the gap. These results aren't independent: the hybrid starts from r²SCAN's structures and spins and tries no other charge, and r²SCAN takes HSE06's band edges. The defect wasn't calculated in DD-RSH-CAM.", "Across a series of dopants on C's site in this crystal, r²SCAN, HSE06 and DD-RSH-CAM only partly agree on the trend of the levels that all three give as values. Among 7 dopants, 14 pairs of those levels have the same charges and lie at least 5% of the gap apart in some functional, and all three put 10 of these pairs in the same order. That leaves out any level that one of them doesn't settle, on which they may agree less. On whether a dopant can turn positive, negative, both or neither anywhere in the gap, they agree for 7 of the 7 whose stable charges all three give."]}, "run_times": {"this_property": ["Our DFT code, r²SCAN single point (2 atoms, 432 k-points): 3 s on 4 vCPUs (AMD EPYC).", "Our DFT code, HSE06 single point with band energies (2 atoms, 432 k-points, bands at 1 k-point): 4 s on 16 vCPUs (AMD EPYC).", "Our DFT code, r²SCAN single point with band energies (2 atoms, 10×10×10 k-mesh, bands at 4 k-points): 3 s on 4 vCPUs (AMD EPYC).", "Our DFT code, r²SCAN DFPT Γ-point phonons, permittivity and Born charges with their ground state (2 atoms, 432 k-points, further k-points of its own for the field's response): 5 s on 4 vCPUs (AMD EPYC).", "pydefect, finite-size charge corrections, 44 runs: 2 to 7 s each on 4 vCPUs (AMD EPYC), summing to 2.1 min.", "Its runs, timed or not, include those on the perfect crystal, and the semilocal search for the defect's structures."]}}